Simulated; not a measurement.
{"formula": "BaLaS2", "space_group": "R-3m", "property": "relaxed structure and formation energy", "method": {"name": "r²SCAN+rVV10", "program": "dft", "known_error": "On compounds with a large volume per atom in our tests, it missed measured formation enthalpies by 0.06 eV per atom and volumes by 1.7% on average. Its competing phases and elements may have used any of our builds. Put on one zero, their energies agreed within 0.13 meV per atom in nine of ten, but about one magnetic run in fifty ended in another state."}, "notes": ["A learned potential took the relaxation's first steps, and DFT finished it. No distortion of lower symmetry was looked for, except any that an order of spins or orbitals brings, so the crystal may be unstable against one.", "The hull is built from a list of measured and predicted phases of these elements, in the same method. Most of those were relaxed by a learned potential and then loosely by DFT, which in a few left the potential's cell as it was.", "The states at the Fermi level are averaged over about 0.1 eV.", "The formation energy is relative to bcc Ba, double hcp La and orthorhombic S₈.", "Our list of phases has no other structure of this formula, so none was compared."], "structure": {"cell": {"a": 4.273, "c": 21.493}, "sites": [["Ba", "3a", 0, 0, 0], ["La", "3b", 0, 0, 0.5], ["S", "6c", 0, 0, 0.242]], "relaxed_in": "r²SCAN+rVV10", "before_relaxation": {"source": "a calculated one from the Alexandria database", "space_group": "R-3m", "cell": {"a": 4.3, "c": 21.627}, "sites": [["Ba", "3a", 0, 0, 0], ["La", "3b", 0, 0, 0.5], ["S", "6c", 0, 0, 0.2411]]}}, "values": {"formation_energy_eV_per_atom": -2.43, "energy_above_hull_meV_per_atom": 27, "cohesive_energy_eV_per_atom": 5.58, "band_gap_eV": 0.0, "states_at_fermi_level_per_eV_per_atom": 0.41, "unenhanced_sommerfeld_coefficient_mJ_per_K2_per_mol_of_atoms": 0.96, "density_g_per_cm3": 4.99, "volume_Å3_per_atom": 28.32, "magnetic_order": "none", "dimensions_of_bonding": 3, "is_polar": false, "nearest_neighbours_Å": {"La–S": 2.95, "Ba–S": 3.15}, "neighbours": {"Ba": "6 S at 3.15 Å [BaS₆ octahedron, angles 85 to 95°]", "La": "6 S at 2.95 Å [LaS₆ octahedron]", "S": "3 La at 2.95 Å and 3 Ba at 3.15 Å"}, "lowest_mixture_of_other_formulas": [{"formula": "BaS", "space_group": "Fm-3m", "share_of_atoms": 0.5, "formation_energy_eV_per_atom": -2.448, "structure_is_from": "the Materials Project"}, {"formula": "LaS", "space_group": "Fm-3m", "share_of_atoms": 0.5, "formation_energy_eV_per_atom": -2.466, "structure_is_from": "the Materials Project"}], "energy_above_that_mixture_meV_per_atom": 27}, "notes_on_the_results": {"notes": ["Through its 6 S, Ba shares edges with 6 Ba and 6 La, and corners with 6 La. Through its 6 S, La shares edges with 6 Ba and 6 La, and corners with 6 Ba.", "The relaxed crystal is itself among the listed phases, one from Alexandria.", "No lower state came from starting with parallel or opposed spins. The first, coarse run had moments, which died in the relaxation."]}, "run_times": {"relaxation_and_ground_state": ["The learned potential PET-MAD, first guess at the structure, which DFT may not use (4 atoms): 15 s on 4 vCPUs (AMD EPYC).", "r²SCAN+rVV10 single point, 8 runs: from 5 s (8 atoms, 128 k-points, spin-polarised, light settings) to 12 s (4 atoms, 256 k-points, spin-polarised, light settings) on 4 vCPUs, summing to 65 s.", "r²SCAN+rVV10 relaxation, 3 runs (4 atoms, 4 steps): from 14 s (392 k-points, spin-polarised) to 39 s (2,048 k-points) on 4 vCPUs (Intel Xeon), summing to 74 s.", "r²SCAN+rVV10 single point with band energies (4 atoms, 500 k-points, bands at 229 k-points): 7 s on 4 vCPUs (Intel Xeon 6975P-C).", "Together these used 11 vCPU-minutes."]}}